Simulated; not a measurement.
{"formula": "Sr2InVO6", "space_group": "Fm-3m", "property": "Bader charges", "method": {"name": "r²SCAN, with Bader's analysis of the density", "program": "our DFT code", "known_error": "In our tests on over 100 crystals, our DFT code's and VASP's mean charges of an element differed by 0.01 e in the median, and by about 0.3 e at most, in perchlorates, where our DFT code's match a calculation with all the electrons."}, "notes": ["A Bader charge is not an oxidation state: in a salt it's usually smaller, and in an alloy it also counts how the atoms share the space.", "Our own script averages the atoms' charges, and gives any maximum of the density on a bond between two like atoms of a non-metal or metalloid to those atoms.", "The remaining notes are on the crystal's structure and ground state.", "The gap in r²SCAN is typically 20 to 30% too narrow, by our tests."], "structure": {"cell": {"a": 7.96}, "sites": [["Sr", "8c", 0.25, 0.25, 0.25], ["In", "4a", 0, 0, 0], ["V", "4b", 0.5, 0.5, 0.5], ["O", "24e", 0.2654, 0, 0]], "relaxed_in": "r²SCAN", "starting_structure": "a calculated one from the Materials Project"}, "values": {"mean_charges_e": {"Sr": 1.65, "In": 1.99, "V": 2.41, "O": -1.28}, "mean_basin_volumes_Å3": {"Sr": 16.2, "In": 10.5, "V": 6.0, "O": 12.8}}, "ground_state": {"method": "r²SCAN", "program": "our DFT code", "energy_above_hull_meV_per_atom": 129, "magnetic_order": "none"}, "run_times": {"this_property": ["Our DFT code, r²SCAN single point with Bader charges (10 atoms, 7×7×7 k-mesh): 12 s on 4 vCPUs (Intel Xeon)."]}}